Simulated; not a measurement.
{"formula": "LiAg2In", "space_group": "Fm-3m", "property": "relaxed structure and formation energy", "method": {"name": "r²SCAN", "program": "dft", "known_error": "On alloys and other crystals with few anions or none in our tests, it missed measured formation enthalpies by 0.05 eV per atom and volumes by 1.5% on average. Its competing phases and elements may have used one too. Put on one zero, their energies agreed within 0.13 meV per atom in nine of ten, but about one magnetic run in fifty ended in another state."}, "notes": ["A learned potential took the relaxation's first steps, and DFT finished it. No distortion of lower symmetry was looked for, except any that an order of spins or orbitals brings, so the crystal may be unstable against one.", "The hull is built from a list of measured and predicted phases of these elements, in the same method. Most of those were relaxed by a learned potential and then loosely by DFT, which in a few left the potential's cell as it was.", "In our tests the cohesive energies of 22 transition metals missed by 0.4 eV per atom on average, and a compound carries its elements' errors in proportion.", "The states at the Fermi level are averaged over about 0.1 eV.", "The formation energy is relative to bcc Li, fcc Ag and tetragonal In.", "Our list of phases has no other structure of this formula, so none was compared."], "structure": {"cell": {"a": 6.571}, "sites": [["Li", "4a", 0, 0, 0], ["Ag", "8c", 0.25, 0.25, 0.25], ["In", "4b", 0.5, 0.5, 0.5]], "relaxed_in": "r²SCAN", "before_relaxation": {"source": "a measured one from the Crystallography Open Database", "space_group": "Fm-3m", "cell": {"a": 6.57}, "sites": [["Li", "4a", 0, 0, 0], ["Ag", "8c", 0.25, 0.25, 0.25], ["In", "4b", 0.5, 0.5, 0.5]]}}, "values": {"formation_energy_eV_per_atom": -0.218, "energy_above_hull_meV_per_atom": 0, "cohesive_energy_eV_per_atom": 2.65, "band_gap_eV": 0.0, "states_at_fermi_level_per_eV_per_atom": 0.27, "unenhanced_sommerfeld_coefficient_mJ_per_K2_per_mol_of_atoms": 0.63, "density_g_per_cm3": 7.9, "volume_Å3_per_atom": 17.73, "magnetic_order": "none", "dimensions_of_bonding": 3, "is_polar": false, "nearest_neighbours_Å": {"Ag–In": 2.85, "Li–Ag": 2.85}, "neighbours": {"Li": "8 Ag at 2.85 Å and 6 In at 3.29 Å", "Ag": "4 Li at 2.85 Å, 4 In at 2.85 Å and 6 Ag at 3.29 Å", "In": "8 Ag at 2.85 Å and 6 Li at 3.29 Å"}, "lowest_mixture_of_other_formulas": [{"formula": "LiAg3In", "space_group": "P2_1/m", "share_of_atoms": 0.817, "formation_energy_eV_per_atom": -0.17, "structure_is_from": "Alexandria"}, {"formula": "Li5In6", "space_group": "P-1", "share_of_atoms": 0.106, "formation_energy_eV_per_atom": -0.364, "structure_is_from": "our own calculations"}, {"formula": "Li4AgIn3", "space_group": "P-4m2", "share_of_atoms": 0.077, "formation_energy_eV_per_atom": -0.36, "structure_is_by_analogy": true}], "energy_above_that_mixture_meV_per_atom": -13}, "measured": ["Measured at an unlisted temperature: a = 6.570 Å (Pavlyuk et al., Journal of Solid State Chemistry, 2005; COD 1509646). The relaxed volume is 0.1% larger.", "Measured: volume 17.72 Å³/atom (diffraction)."], "notes_on_the_results": {"notes": ["The relaxed crystal is itself among the listed phases, one from the Materials Project, and the Materials Project or the COD lists a sample in its space group.", "No lower state came from starting with parallel spins."]}, "run_times": {"relaxation_and_ground_state": ["r²SCAN single point, 4 runs (4 atoms): from 4 s (432 k-points, light settings) to 5 s (432 k-points, spin-polarised, light settings) on 4 vCPUs (AMD EPYC), summing to 19 s.", "r²SCAN relaxation, 2 runs (4 atoms, 5 steps): 7 s (8×8×8 k-mesh) and 11 s (14×14×14 k-mesh) on 4 vCPUs (AMD EPYC).", "r²SCAN single point with band energies (4 atoms, 9×9×9 k-mesh, bands at 108 k-points): 6 s on 4 vCPUs (AMD EPYC).", "Together these used 2.9 vCPU-minutes."]}}